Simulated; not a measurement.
{"step": "C2H5* → CH3* + CH2*", "face": "C54-TiSi₂(111)", "about": "Part of a network of reactions for the thermal atomic layer deposition of TiSi2 on itself. The slab was cut from the crystal at rev-vdW-DF2's lattice (a = 4.805, b = 8.267, c = 8.541 Å), and is 6.9 Å thick, with its lowest 42% of atoms held and Si outermost. In rev-vdW-DF2 it had the lowest surface energy of 26 endings of 9 low-index faces that aren't polar, each in its smallest cell, at chemical potentials midway between those of the film's equilibria with its two neighbouring solids. In rev-vdW-DF2's tests of this slab with Cl, CO and an adatom, a finer k-mesh than the energies' moved an energy of adsorption by up to 0.01 eV (1.1%), a wider cell (where the site was the same) by 0.006 eV (0.5%), and more held layers by 0.04 eV (3.5%), where the percentages are of those energies' mean size. The film is taken to be this form of the crystal, though it may grow in another, or be amorphous.", "method": "Plane-wave PAW DFT in our DFT code. rev-vdW-DF2 made the structures and vibrations, from starts that learned potentials proposed, and r²SCAN+rVV10, optB88-vdW and RPBE are single points on those structures. optB88-vdW is close kin to rev-vdW-DF2, so their agreement shows little, and RPBE has no dispersion, so it binds large fragments too weakly. A star marks what is adsorbed. Each fragment is alone in its cell on a clean face, where a film that grows is crowded and rough. Energies are electronic, with no zero-point energy unless they say so. The slab is Ti24Si48, with its lowest 30 atoms held, in a cell of 1.36 nm² by 22.5 Å, with a dipole correction. Its k-mesh is 2×2 shifted for structures and 3×3 for energies, which are extrapolated from a Gaussian smearing of 0.2 eV. Each energy had a search for lower electronic states. rev-vdW-DF2's also tested for a magnet, and the other methods have spin only where it found one. Wavenumbers are with the slab held still, so by the reduced mass the stretch of a bond to one of its atoms is too low, by up to about half where that atom is much the lighter. Reactants and products are each at their lowest found, and apart, from runs that aren't among those timed here. Atoms count as bonded within 1.22 times the sum of their covalent radii plus 0.1 Å, and hollows of different stacking aren't told apart.", "search": "The learned potential PET-MAD began 18 scans and 40 guesses with the bonds half made, and refined the lowest, which it also tried at 24 other places. Another learned potential climbed from 32 copies of the lowest tops. DFT tried 3 of the lowest paths, and a lower one may exist. Moves between sites and conformers are taken to be faster than the step. One calculator jumped between all these structures, which is the likely cause of any warning on its trajectory's energy.", "known_errors": ["Against 15 barriers of small molecules on Ru, Rh, Ir and NiAl, derived from measurements (three are those of functionals that match molecular beams, one of them RPBE), the mean absolute error was 0.41 eV (46% of the mean size) in rev-vdW-DF2, 0.50 (55%) in r²SCAN+rVV10, 0.35 (39%) in optB88-vdW and 0.16 (18%) in RPBE. On average rev-vdW-DF2 put the 7 from the gas 0.56 eV (77%) too low, the 5 splittings on the surface 0.29 eV (31%) too low and the 3 recombinations 0.28 eV (22%) too high. In rev-vdW-DF2, 29 differences between them of over 0.2 eV (0.87 on average) were 58% off, and 86% had the right sign. So rev-vdW-DF2 missed our pass mark (0.2 eV and 25%, with differences under 50% off and 85% right in sign). RPBE met it. Trends between faces are barely tested. No measured case had a halogen, a precursor or a large ligand, or was on Mo or a silicide.", "A random 162 steps were searched again on PET-MAD alone, about three times as hard and from another seed. In rev-vdW-DF2 its top was over 0.1 eV lower (about 14% of a typical barrier) in 24, and that much higher in 11. Only 10 of the lower ones were converged saddles that lead to the products, and those were at most 0.5 eV lower.", "As a test of the program alone, VASP made r²SCAN+rVV10 single points on the same structures for 1099 steps of smaller fragments without spin. Its barriers differed from our DFT code's by a mean 0.004 eV (0.6% of their mean size), and by at most 0.03."], "outcome": "The top is a saddle that was converged on DFT's forces, with a negative curvature along its mode. DFT relaxations from its two sides gave the structures before and after it. Those could stop at 0.05 eV/Å, so either may be a shelf and no true minimum.", "top_above_the_reactants_eV": {"rev-vdW-DF2": 1.91, "r²SCAN+rVV10": 2.03, "optB88-vdW": 1.92, "RPBE": 2.01, "range": "0.12 eV, 6% of their mean size (0.12 eV without RPBE)"}, "reaction_energy_eV": {"rev-vdW-DF2": 0.29, "r²SCAN+rVV10": 0.28, "optB88-vdW": 0.32, "RPBE": 0.46, "range": "0.18 eV, 53% of their mean size (0.04 eV without RPBE)", "signs": "agree"}, "rates": {"about": "By transition-state theory, at kT/h over the highest in free energy of the top and the two sides, with no tunnelling, diffusion or count of equivalent paths. Where two fragments meet, a constant is per site, and is to be multiplied by both coverages. The adsorbate's atoms vibrate harmonically on a rigid slab, with imaginary modes and those under 50 cm⁻¹ raised to that, which understates the entropy of what is loosely bound.", "°C": [200, 300, 400], "forward": {"rev-vdW-DF2_zero_point_change_to_the_top_eV": -0.12, "rev-vdW-DF2_prefactor_over_the_top_at_300_°C_per_s": "9.6e+12", "log10_rate_constant_per_s": {"rev-vdW-DF2": [-6.1, -2.7, -0.3], "r²SCAN+rVV10": [-7.5, -3.8, -1.2], "optB88-vdW": [-6.3, -2.8, -0.4], "RPBE": [-7.2, -3.6, -1.0], "range": [1.4, 1.1, 0.9], "range_without_RPBE": [1.4, 1.1, 0.9]}}, "backward": {"rev-vdW-DF2_zero_point_change_to_the_top_eV": -0.02, "rev-vdW-DF2_prefactor_over_the_top_at_300_°C_per_s": "2.9e+13", "log10_rate_constant_per_s": {"rev-vdW-DF2": [-3.7, -0.7, 1.5], "r²SCAN+rVV10": [-5.2, -1.8, 0.5], "optB88-vdW": [-3.5, -0.5, 1.7], "RPBE": [-2.9, 0.0, 2.1], "range": [2.3, 1.8, 1.6], "range_without_RPBE": [1.7, 1.3, 1.2]}}}, "in_rev-vdW-DF2": {"apart": {"C2H5*": "C to 1 Si", "CH2*": "C to 2 Si and 1 Ti; H to 1 Ti", "CH3*": "C to 1 Si"}, "along_the_path": {"before": {"eV_against_the_top_on_the_structures_mesh": -1.9, "parting_C1–C4_Å": 1.53, "bonded": "C to 1 Si"}, "top": {"eV_against_the_top_on_the_structures_mesh": 0.0, "parting_C1–C4_Å": 2.15, "bonded": "C to 1 Si and 1 Ti; C to 1 Si"}, "after": {"eV_against_the_top_on_the_structures_mesh": -1.68, "parting_C1–C4_Å": 3.07, "bonded": "C to 1 Si and 2 Ti; H to 1 Ti; C to 1 Si"}}, "at_the_top": {"bonds_to_the_slab_Å": {"C1–Si(s)": [1.86], "C1–Ti(s)": [2.3], "C4–Si(s)": [2.14]}, "own_bonds_Å": {"C1–H2": 1.09, "C1–H3": 1.11, "C4–H5": 1.1, "C4–H6": 1.1, "C4–H7": 1.09}, "bader_charge_e": -0.96, "bader_charges_e": {"C1": -0.86, "H2": 0.07, "H3": 0.04, "C4": -0.36, "H5": 0.05, "H6": 0.05, "H7": 0.05}, "work_function_eV": {"clean": 4.68, "with_it": 4.22}, "d_band_centre_of_the_bonded_atoms_when_clean_eV": 1.13, "largest_move_of_a_slab_atom_Å": 0.59, "wavenumbers_cm-1": "582i 91 112 130 232 329 532 630 664 717 782 890 1129 1297 1358 1401 2834 2938 3045 3058 3072", "structure_Å": "C1 0.00 0.00 0.99; H2 -0.82 0.42 1.58; H3 0.98 0.44 1.26; C4 0.37 -1.72 2.23; H5 -0.48 -2.33 2.58; H6 1.27 -2.32 2.03; H7 0.60 -0.96 2.98; Ti(s) 1.12 0.46 -0.97; Si(s) -0.24 -1.65 0.18"}}, "run_times": ["a search for a fragment's poses with the learned potential PET-MAD (79 atoms): 116 s on 16 vCPUs (AMD EPYC).", "a search for a step's saddles with the learned potential PET-MAD (79 atoms): 786 s on 16 vCPUs (AMD EPYC).", "rev-vdW-DF2 search for a saddle and its ends in our DFT code, with the learned potential PET-MAD choosing the steps, 2 runs (79 atoms): 377 to 618 s each on 16 vCPUs (AMD EPYC, Intel Xeon).", "rev-vdW-DF2 relaxation of a slab in our DFT code (72 atoms): 25 s on 16 vCPUs (AMD EPYC).", "rev-vdW-DF2 single point on a slab in our DFT code, with a search for lower electronic states, 3 runs (72 to 79 atoms): 15 to 285 s each on 16 vCPUs (AMD EPYC).", "r²SCAN+rVV10 single point on a slab in our DFT code, with a search for lower electronic states, 2 runs (72 to 79 atoms): 68 to 87 s each on 16 vCPUs (AMD EPYC).", "optB88-vdW single point on a slab in our DFT code, with a search for lower electronic states, 2 runs (72 to 79 atoms): 23 to 50 s each on 16 vCPUs (AMD EPYC).", "RPBE single point on a slab in our DFT code, with a search for lower electronic states, 2 runs (72 to 79 atoms): 31 to 45 s each on 16 vCPUs (AMD EPYC).", "searches for saddles and their ends with a learned potential, and not DFT (79 atoms): 31 s on one shared H100.", "rev-vdW-DF2 force constants of an adsorbate by finite differences in our DFT code, 2 runs (79 atoms): 211 to 331 s each on 16 vCPUs (AMD EPYC)."]}